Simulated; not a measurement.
{"formula": "TiNiZn2", "space_group": "I4/mmm", "property": "plasma frequency and Fermi velocity", "method": {"name": "r²SCAN", "program": "The DFT code and BoltzTraP2 26.3.1", "known_error": "In our tests on 28 metals, its plasma frequencies missed the measured ones by 13% in the median and were mostly too high, most of all in the magnets Fe and FeSn, at 1.7 and 2.6 times the measured."}, "notes": ["BoltzTraP2 interpolated the bands from 444 irreducible k-points. The sums over the Fermi surface are at 300 K, without spin–orbit coupling. The plasma frequency is Drude's, unscreened. All electrons are taken to have one mean free path λ, which isn't calculated. Correlations that make electrons heavier are left out."], "caution": "The crystal's structure or ground state is in some doubt; see the notes after the results.", "structure": {"cell": {"a": 4.25, "c": 11.876}, "sites": [["Ti", "4e", 0, 0, 0.14], ["Ni", "4d", 0, 0.5, 0.25], ["Zn", "4c", 0, 0.5, 0], ["Zn", "4e", 0, 0, 0.3687]], "relaxed_in": "r²SCAN", "starting_structure": "a calculated one from the Alexandria database"}, "values": {"plasma_frequency_eV": 3.63, "rms_fermi_velocity_1e5_m_per_s": 3.82, "resistivity_times_mean_free_path_1e-16_ohm_m2": 15.2, "lowest_plasma_frequency_eV": 3.17, "highest_plasma_frequency_eV": 3.83, "resistivity_times_mean_free_path_along_best_axis_1e-16_ohm_m2": 13.5, "resistivity_times_mean_free_path_along_worst_axis_1e-16_ohm_m2": 20.2}, "ground_state": {"method": "r²SCAN", "program": "dft", "energy_above_hull_meV_per_atom": 29, "magnetic_order": "none"}, "notes_on_the_results": {"notes": ["The plasma frequency is 3.83 eV in the ab plane and 3.17 along c, with a root mean square of 3.63. On their own k-mesh, these sums have 0.46 states per eV and atom at the Fermi level.", "The resistivity times λ is 13.5 × 10⁻¹⁶ Ω m² in the ab plane and 20.2 along c, with a harmonic mean of 15.2.", "The remaining notes are on the crystal's structure and ground state.", "Another structure of this formula, one from OQMD in space group F-43m, lies 8 meV per atom below the crystal."]}, "run_times": {"this_property": ["r²SCAN single point with band energies, 2 runs (8 atoms, 400 k-points): 13 s (bands at 87 k-points) and 17 s (bands at 180 k-points) on 4 vCPUs (AMD EPYC).", "r²SCAN single point with band energies, 3 runs (8 atoms, 400 k-points): from 10 s (bands at 444 k-points) to 12 s (bands at 320 k-points) on 16 vCPUs (AMD EPYC), summing to 33 s.", "BoltzTraP2, band interpolation and Boltzmann transport, 3 runs (8 atoms, 5 bands): from 4 s (87 irreducible k-points) to 5 s (444 irreducible k-points) on 4 vCPUs (AMD EPYC), summing to 13 s.", "Together these used 12 vCPU-minutes."]}}